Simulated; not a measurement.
{"formula": "Ag3PSe4", "space_group": "I-42m", "property": "spin–orbit splittings at the band edges", "method": {"name": "r²SCAN with spin–orbit coupling", "program": "dft", "known_error": "In our tests on 11 semiconductors with no atom heavier than tellurium, r²SCAN's split-off energies were typically 5% under the measured ones (in Carrier and Wei, arXiv:cond-mat/0403409), while its gaps are usually too narrow, and its spin splittings have had only one test against measurement (Sakano et al., arXiv:1205.3005)."}, "notes": ["The bands, and so the gap, were made self-consistent with spin–orbit coupling, with no atom moved.", "Coordinates of k are in the reciprocal axes of the conventional cell.", "The remaining notes are on the crystal's structure and ground state.", "r²SCAN+rVV10 puts Cu's and Ag's filled d levels too high, so such a compound's gap is typically 0.6 to 1.1 eV too narrow, and can close."], "structure": {"cell": {"a": 5.931, "c": 11.221}, "sites": [["Ag", "2a", 0, 0, 0], ["Ag", "4d", 0, 0.5, 0.25], ["P", "2b", 0, 0, 0.5], ["Se", "8i", 0.2183, 0.2183, 0.386]], "relaxed_in": "r²SCAN+rVV10", "starting_structure": "a calculated one from the Open Quantum Materials Database"}, "values": {"r²SCAN_gap_without_the_coupling_eV": 0.66, "r²SCAN_gap_with_the_coupling_eV": 0.65, "valence_top_at": "near k = (0.58, 0, 0)", "conduction_bottom_at": "Γ", "valence_spin_splitting_meV": 6, "conduction_spin_splitting_meV": 0, "conduction_spin_splitting_coefficient_α_eV_Å": "under 0.05"}, "ground_state": {"method": "r²SCAN+rVV10", "program": "dft", "energy_above_hull_meV_per_atom": 41, "magnetic_order": "none"}, "notes_on_the_results": {"notes": ["Without the coupling, neither edge is a threefold level that lies clear of the other bands, so no split-off energy is given.", "Spins at the valence edge: the band's two branches lie 6.1 meV apart. The edge is a valley away from the k-points at which time reversal makes them meet, so it has no linear coefficient. Of such points the band comes nearest to the edge at the zone-boundary point k = (0.5, 0.5, 0), 22 meV lower, near which its branches part by 2αk, with α of 0.08 eV Å along [1 −1 0] and next to nothing across it.", "Spins at the conduction edge: the band's two branches lie within 1 meV of each other. Near Γ they have no splitting that is linear in k, or one with a coefficient under 0.05 eV Å. The fit gives about 0.014, which is too small to be resolved here.", "The remaining notes are on the crystal's structure and ground state.", "Another structure of this formula, one from the Materials Project in space group Pmn2_1, lies 26 meV per atom below the crystal."]}, "run_times": {"this_property": ["r²SCAN single point, 2 runs (8 atoms): 9 s (75 k-points) and 16 s (200 k-points) on 4 vCPUs (AMD EPYC).", "r²SCAN single point with band energies, 2 runs (8 atoms, 147 k-points): 16 s (bands at 20 k-points) and 27 s (bands at 70 k-points) on 4 vCPUs (AMD EPYC).", "r²SCAN+SOC single point with band energies (8 atoms, 75 k-points, with a search for the band edges over many further k-points): 22 s on 16 vCPUs (AMD EPYC).", "Together these used 10 vCPU-minutes."]}}